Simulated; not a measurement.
{"material": "amorphous B₀.₆Al₀.₄O₁.₅ on SiGe", "family": "amorphous insulators on silicon, germanium and other cubic channels", "design": {"channel": "SiGe", "host": "B", "guest": "Al", "share": 0.4, "nitrogen": 0}, "what": "one cell of amorphous B₀.₆Al₀.₄O₁.₅", "formula": "Al20B30O75", "method": "Quenched from the melt with the learned potential PET-MAD, which also gave the vibrations, and relaxed with its cell in r²SCAN (our DFT code). The gap with vibrations is from one snapshot, so its difference from the gap at rest is noisy. A gap is at Γ. It passes over one filled level for every 20 anions, and up to as many empty ones that are spread over fewer than ten atoms. The optical permittivity is from r²SCAN in VASP.", "check_against_measurements": {"summary": "This method failed its check, against internal photoemission from one group on 12 channels and photoemission from seven groups on silicon. Between channels, a change in the insulator's conduction edge over the channel's valence edge was 0.68 eV off (root mean square), where 0.5 was allowed and predicting no change gives 0.70. A change of insulator was 0.69 eV off for electrons, against 0.64, and 0.87 for holes, against 0.92. Without silica, both were about twice as far off as predicting no change. Against internal photoemission, the conduction edges of insulators other than silica lay 0.5 eV too low on silicon, on average, and 0.5 eV too high on germanium. Barriers for holes were 0.7 eV too high on average, and Al₂O₃'s and HfO₂'s on silicon 0.9 to 2.3 eV too high. Nine of the alloy channels weren't compared, SiGe among them. The channel's gap, which the barrier for electrons subtracts, is unchecked, as are the density, the permittivity and the bonds.", "properties": {}}, "caveats": ["By our own rule, a cell is partly crystallised if its cations' strongest Bragg peak is over half a perfect crystal's. Glassy ones have 0.15 to 0.4 of it, and some lie between.", "The hybrid's gaps of these glasses can miss those of real films by about 2 eV either way. Silica's is 9.9 eV against a measured 8.9 (Afanas'ev and Stesmans, 2000)."], "quench_ps": 14.1, "partly_crystallised": false, "density_g_cm3": 2.1, "optical_permittivity_zz": 2.191, "gap_ev": {"r2scan": 5.342, "hse06": 6.46, "dielectric_dependent_pbe0": 9.324, "dielectric_dependent_pbe0_with_vibrations": 8.82}, "cations": {"Al": {"anions_around": 4.25, "median_bond_angstrom": 1.78}, "B": {"anions_around": 3.033, "median_bond_angstrom": 1.371}}, "largest_force_left_ev_angstrom": 0.026, "structure_from_learned_potential": {"lattice_angstrom": [[11.791, 0.0, 0.0], [0.0, 11.791, 0.0], [0.0, 0.0, 11.791]], "sites_fractional": [["B", 0.5032, 0.1264, 0.0418], ["O", 0.7149, 0.4144, 0.4844], ["O", 0.4054, 0.5624, 0.4062], ["O", 0.7869, 0.4252, 0.9896], ["O", 0.4514, 0.6097, 0.2138], ["O", 0.7386, 0.805, 0.4722], ["O", 0.6731, 0.6629, 0.305], ["B", 0.7958, 0.6938, 0.2946], ["O", 0.9622, 0.861, 0.8879], ["O", 0.6515, 0.1348, 0.2911], ["O", 0.2763, 0.9357, 0.8467], ["O", 0.4962, 0.1328, 0.5897], ["O", 0.1079, 0.3009, 0.3624], ["O", 0.5022, 0.7918, 0.4231], ["B", 0.9945, 0.7712, 0.9552], ["O", 0.105, 0.0616, 0.7383], ["B", 0.4502, 0.8876, 0.3983], ["Al", 0.4113, 0.3843, 0.6531], ["B", 0.1377, 0.4067, 0.3929], ["B", 0.6089, 0.372, 0.5042], ["O", 0.2038, 0.4425, 0.4737], ["B", 0.0989, 0.9827, 0.6456], ["B", 0.2677, 0.1515, 0.2987], ["Al", 0.6137, 0.6015, 0.1739], ["B", 0.3754, 0.5661, 0.2984], ["B", 0.8175, 0.4951, 0.08], ["Al", 0.2934, 0.5555, 0.5146], ["O", 0.8701, 0.6224, 0.3371], ["O", 0.995, 0.1493, 0.4345], ["Al", 0.7993, 0.2433, 0.753], ["Al", 0.1761, 0.6453, 0.044], ["Al", 0.2794, 0.2127, 0.0516], ["O", 0.7574, 0.6033, 0.084], ["O", 0.9925, 0.9846, 0.606], ["B", 0.7995, 0.3543, 0.43], ["B", 0.8953, 0.9534, 0.9078], ["Al", 0.5859, 0.0492, 0.6761], ["O", 0.1868, 0.9006, 0.2594], ["O", 0.268, 0.9586, 0.0475], ["O", 0.1037, 0.7544, 0.9776], ["B", 0.424, 0.6434, 0.1002], ["O", 0.7783, 0.2296, 0.4254], ["Al", 0.4428, 0.2059, 0.4591], ["O", 0.7786, 0.0018, 0.4755], ["B", 0.7778, 0.8929, 0.2248], ["O", 0.7199, 0.759, 0.9598], ["Al", 0.9328, 0.4978, 0.2981], ["O", 0.2403, 0.1346, 0.181], ["O", 0.6645, 0.1387, 0.7688], ["O", 0.1209, 0.6373, 0.183], ["B", 0.7978, 0.6943, 0.0092], ["Al", 0.3414, 0.9538, 0.7157], ["O", 0.74, 0.3719, 0.7156], ["Al", 0.8668, 0.116, 0.4936], ["Al", 0.6244, 0.7183, 0.4441], ["O", 0.2231, 0.6835, 0.5094], ["O", 0.611, 0.457, 0.1696], ["O", 0.6646, 0.9035, 0.2271], ["O", 0.5853, 0.1125, 0.959], ["B", 0.4023, 0.1936, 0.6597], ["O", 0.4951, 0.0392, 0.1257], ["O", 0.897, 0.3957, 0.3978], ["Al", 0.4109, 0.9123, 0.0847], ["B", 0.2923, 0.8766, 0.2888], ["O", 0.5636, 0.727, 0.7842], ["O", 0.8567, 0.9763, 0.016], ["O", 0.8879, 0.4636, 0.1605], ["O", 0.2371, 0.1168, 0.9317], ["B", 0.7083, 0.2215, 0.3278], ["Al", 0.5296, 0.8287, 0.6661], ["O", 0.9471, 0.2356, 0.7981], ["O", 0.4848, 0.8602, 0.9752], ["O", 0.4946, 0.9903, 0.376], ["O", 0.4941, 0.9579, 0.747], ["O", 0.1963, 0.9249, 0.6184], ["B", 0.6618, 0.3584, 0.179], ["O", 0.3579, 0.515, 0.6404], ["O", 0.8679, 0.0241, 0.8229], ["Al", 0.2106, 0.157, 0.7846], ["O", 0.7116, 0.3255, 0.2773], ["B", 0.0912, 0.1895, 0.3936], ["O", 0.1823, 0.1182, 0.3707], ["O", 0.5878, 0.6884, 0.5972], ["B", 0.7345, 0.3235, 0.9968], ["O", 0.1431, 0.2838, 0.7841], ["O", 0.3249, 0.8808, 0.4056], ["O", 0.3829, 0.8579, 0.2193], ["B", 0.1331, 0.4064, 0.9829], ["O", 0.6429, 0.9247, 0.605], ["B", 0.9161, 0.9931, 0.1142], ["O", 0.3262, 0.6662, 0.0544], ["O", 0.1505, 0.5175, 0.98], ["Al", 0.5739, 0.7545, 0.9392], ["O", 0.5327, 0.6523, 0.0495], ["O", 0.0341, 0.3625, 0.9313], ["B", 0.0409, 0.2968, 0.8381], ["O", 0.0272, 0.0231, 0.1123], ["O", 0.5495, 0.3058, 0.4361], ["O", 0.8488, 0.161, 0.6349], ["O", 0.676, 0.2861, 0.0875], ["O", 0.6408, 0.5445, 0.7393], ["O", 0.3222, 0.1069, 0.6978], ["O", 0.8257, 0.7864, 0.2341], ["O", 0.7335, 0.2484, 0.9044], ["B", 0.726, 0.9103, 0.5148], ["Al", 0.5778, 0.0167, 0.2555], ["O", 0.0859, 0.4915, 0.3149], ["B", 0.5984, 0.645, 0.7053], ["Al", 0.2655, 0.8158, 0.5356], ["O", 0.3843, 0.8354, 0.6262], ["Al", 0.9523, 0.0854, 0.72], ["O", 0.4316, 0.2702, 0.7476], ["O", 0.9117, 0.6964, 0.9981], ["O", 0.5673, 0.4059, 0.6122], ["B", 0.6516, 0.1622, 0.8826], ["O", 0.8549, 0.9806, 0.2125], ["O", 0.4256, 0.2076, 0.038], ["B", 0.6562, 0.44, 0.6905], ["B", 0.259, 0.9986, 0.9364], ["Al", 0.1616, 0.0003, 0.1564], ["O", 0.3567, 0.2685, 0.566], ["O", 0.3705, 0.1848, 0.3318], ["B", 0.1625, 0.5591, 0.2503], ["O", 0.205, 0.3332, 0.0373], ["O", 0.274, 0.5271, 0.2572]]}, "structure_after_r2scan": {"lattice_angstrom": [[11.552, -0.097, 0.027], [-0.097, 12.005, -0.185], [0.027, -0.185, 11.772]], "sites_fractional": [["B", 0.5059, 0.123, 0.0471], ["O", 0.7166, 0.4134, 0.4923], ["O", 0.4164, 0.5689, 0.4074], ["O", 0.7861, 0.4278, 0.9907], ["O", 0.4561, 0.6171, 0.214], ["O", 0.7413, 0.8105, 0.4677], ["O", 0.6769, 0.6674, 0.304], ["B", 0.8015, 0.7001, 0.2963], ["O", 0.9676, 0.8521, 0.8853], ["O", 0.6539, 0.138, 0.2862], ["O", 0.2727, 0.9376, 0.8435], ["O", 0.4973, 0.1327, 0.5903], ["O", 0.1057, 0.3031, 0.3576], ["O", 0.5031, 0.7988, 0.4194], ["B", 0.0004, 0.7645, 0.9502], ["O", 0.0992, 0.059, 0.7381], ["B", 0.4484, 0.8908, 0.3973], ["Al", 0.4035, 0.3798, 0.6539], ["B", 0.1386, 0.408, 0.3886], ["B", 0.6091, 0.368, 0.5105], ["O", 0.2096, 0.4419, 0.4688], ["B", 0.0931, 0.9791, 0.6446], ["B", 0.2681, 0.154, 0.2978], ["Al", 0.6173, 0.6043, 0.1726], ["B", 0.3825, 0.5735, 0.3004], ["B", 0.8183, 0.4982, 0.0815], ["Al", 0.2987, 0.5555, 0.5141], ["O", 0.8765, 0.631, 0.3388], ["O", 0.998, 0.1607, 0.4512], ["Al", 0.7944, 0.2473, 0.7535], ["Al", 0.1738, 0.6388, 0.0445], ["Al", 0.2796, 0.2113, 0.0538], ["O", 0.7602, 0.605, 0.0842], ["O", 0.9854, 0.9796, 0.6037], ["B", 0.802, 0.3581, 0.4325], ["B", 0.8949, 0.9399, 0.9047], ["Al", 0.5861, 0.0502, 0.6743], ["O", 0.1817, 0.9095, 0.2582], ["O", 0.2685, 0.961, 0.0449], ["O", 0.1113, 0.7471, 0.9735], ["B", 0.4258, 0.6433, 0.0995], ["O", 0.7821, 0.235, 0.4223], ["Al", 0.4443, 0.1991, 0.4592], ["O", 0.7744, 0.0069, 0.4668], ["B", 0.781, 0.8932, 0.2264], ["O", 0.7233, 0.751, 0.9553], ["Al", 0.9324, 0.5044, 0.3008], ["O", 0.2364, 0.1366, 0.181], ["O", 0.6613, 0.1403, 0.7718], ["O", 0.1199, 0.6353, 0.1854], ["B", 0.8009, 0.6896, 0.0058], ["Al", 0.338, 0.9533, 0.7119], ["O", 0.7397, 0.3764, 0.7227], ["Al", 0.8621, 0.1217, 0.4925], ["Al", 0.6234, 0.7227, 0.4411], ["O", 0.2253, 0.6792, 0.5086], ["O", 0.6124, 0.4625, 0.177], ["O", 0.6655, 0.9036, 0.2293], ["O", 0.5895, 0.1098, 0.9638], ["B", 0.3981, 0.1917, 0.6592], ["O", 0.4964, 0.0365, 0.127], ["O", 0.8985, 0.4048, 0.3993], ["Al", 0.4107, 0.9114, 0.083], ["B", 0.2874, 0.8797, 0.2865], ["O", 0.5635, 0.7293, 0.7799], ["O", 0.8526, 0.9603, 0.0136], ["O", 0.8864, 0.4679, 0.1634], ["O", 0.2364, 0.1157, 0.9325], ["B", 0.7081, 0.2263, 0.326], ["Al", 0.531, 0.8317, 0.666], ["O", 0.9418, 0.2284, 0.8006], ["O", 0.4858, 0.8543, 0.9753], ["O", 0.4922, 0.9934, 0.3768], ["O", 0.4932, 0.9603, 0.7457], ["O", 0.1918, 0.9209, 0.6171], ["B", 0.6597, 0.3641, 0.1836], ["O", 0.3593, 0.5107, 0.6387], ["O", 0.865, 0.0082, 0.8217], ["Al", 0.2084, 0.1532, 0.7862], ["O", 0.7082, 0.3297, 0.2809], ["B", 0.092, 0.1968, 0.3981], ["O", 0.1823, 0.1258, 0.3731], ["O", 0.5888, 0.6929, 0.5919], ["B", 0.7322, 0.3278, 0.9992], ["O", 0.1423, 0.2782, 0.7888], ["O", 0.3204, 0.8799, 0.4039], ["O", 0.3785, 0.8587, 0.2155], ["B", 0.1322, 0.3991, 0.9898], ["O", 0.6455, 0.9279, 0.6035], ["B", 0.9153, 0.9885, 0.1086], ["O", 0.326, 0.661, 0.0543], ["O", 0.1464, 0.509, 0.9854], ["Al", 0.5749, 0.7506, 0.9366], ["O", 0.5355, 0.6504, 0.0463], ["O", 0.0307, 0.3497, 0.9411], ["B", 0.0381, 0.2881, 0.8437], ["O", 0.0273, 0.0234, 0.1003], ["O", 0.5517, 0.2999, 0.4402], ["O", 0.8388, 0.1566, 0.6371], ["O", 0.6724, 0.2929, 0.0899], ["O", 0.6465, 0.5522, 0.7291], ["O", 0.3191, 0.1032, 0.6949], ["O", 0.8316, 0.7904, 0.2358], ["O", 0.731, 0.2522, 0.9067], ["B", 0.7271, 0.9148, 0.5096], ["Al", 0.5803, 0.0173, 0.257], ["O", 0.0879, 0.4915, 0.3143], ["B", 0.6004, 0.6493, 0.6982], ["Al", 0.2625, 0.8125, 0.533], ["O", 0.3836, 0.8353, 0.6231], ["Al", 0.9426, 0.079, 0.7203], ["O", 0.422, 0.2704, 0.749], ["O", 0.9169, 0.6901, 0.9928], ["O", 0.5651, 0.4009, 0.6183], ["B", 0.6517, 0.1624, 0.8866], ["O", 0.8587, 0.9807, 0.2107], ["O", 0.4285, 0.2032, 0.045], ["B", 0.6575, 0.4435, 0.6919], ["B", 0.2576, 0.9998, 0.935], ["Al", 0.16, 0.0028, 0.1534], ["O", 0.3529, 0.2615, 0.565], ["O", 0.3752, 0.1835, 0.3282], ["B", 0.1641, 0.5613, 0.2521], ["O", 0.2089, 0.3314, 0.0414], ["O", 0.278, 0.5353, 0.2612]]}, "run_times": ["r²SCAN and HSE06 on the channel's crystal in our DFT code (8 atoms): 40 s on 16 vCPUs (AMD EPYC).", "melt, quench and vibrations of the glass with PET-MAD, 6 runs (125 atoms): 2,730 to 4,845 s each on 4 vCPUs (AMD EPYC).", "r²SCAN relaxation of the glass in our DFT code, 6 runs (125 atoms): 120 to 436 s each on 16 vCPUs (AMD EPYC, Intel Xeon).", "levels of the glass in our DFT code, once with HSE06 and twice with dielectric-dependent PBE0, 6 runs (125 atoms): 251 to 324 s each on 16 vCPUs (AMD EPYC, Intel Xeon).", "melt and quench of the insulator on the channel with PET-MAD, 10 runs (254 atoms): 1,006 to 1,495 s each on 16 vCPUs (AMD EPYC).", "r²SCAN relaxation of the stack in our DFT code, 10 runs (254 atoms): 217 to 470 s each on 16 vCPUs (AMD EPYC, Intel Xeon)."]}